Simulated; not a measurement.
{"formula": "Ca4YIn5", "space_group": "P4/mmm", "property": "electric field gradients and quadrupole couplings", "method": {"name": "r²SCAN", "program": "dft", "known_error": "In our tests on 74 crystals, 83 quadrupole couplings of various elements lay typically 10% from the measured ones, and within 25% four times in five, though small ones can be far off."}, "notes": ["The gradients are for atoms at rest. Vzz is the tensor's principal value of largest size. A coupling is the size of eQVzz/h, for the isotope's tabulated quadrupole moment Q (Stone, IAEA, INDC(NDS)-0833, 2021). A site's number counts its element's sites in the structure's order.", "Spin–orbit coupling is left out, which can move the gradients at and beside In. In our tests it moved some heavy elements' by next to nothing, and Bi's in Bi₂Se₃ by over half."], "caution": "Some of these results are doubtful; see the notes after them.", "values": {"sites": {"Ca1": {"Vzz_1e21_V_per_m2": -0.24, "asymmetry": 0.0, "isotope": "43Ca", "quadrupole_coupling_size_MHz": 0.241, "highest_NQR_line_MHz": 0.052}, "Ca2": {"Vzz_1e21_V_per_m2": 0.0}, "Y": {"Vzz_1e21_V_per_m2": 3.17, "asymmetry": 0.0}, "In1": {"Vzz_1e21_V_per_m2": 0.37, "asymmetry": 0.0, "Vzz_axis": "along c", "isotope": "115In", "quadrupole_coupling_size_MHz": 6.96, "highest_NQR_line_MHz": 1.16}, "In2": {"Vzz_1e21_V_per_m2": 1.4, "asymmetry": 0.0, "Vzz_axis": "along c (towards a neighbouring In)", "isotope": "115In", "quadrupole_coupling_size_MHz": 26.2, "highest_NQR_line_MHz": 4.36}, "In3": {"Vzz_1e21_V_per_m2": -0.9, "asymmetry": 0.0, "Vzz_axis": "along c", "isotope": "115In", "quadrupole_coupling_size_MHz": 16.8, "highest_NQR_line_MHz": 2.8}}}, "structure": {"cell": {"a": 3.817, "c": 19.151}, "sites": [["Ca", "2g", 0, 0, 0.1976], ["Ca", "2g", 0, 0, 0.3988], ["Y", "1a", 0, 0, 0], ["In", "1d", 0.5, 0.5, 0.5], ["In", "2h", 0.5, 0.5, 0.0952], ["In", "2h", 0.5, 0.5, 0.2976]], "relaxed_in": "r²SCAN", "starting_structure": "a calculated one from the Alexandria database"}, "ground_state": {"method": "r²SCAN", "program": "dft", "energy_above_hull_meV_per_atom": 7, "magnetic_order": "none"}, "notes_on_the_results": {"notes": ["At In1, a coarser mesh of k-points changes the gradient by 23%.", "At In2, a coarser mesh of k-points changes the gradient by 7%.", "At In3, a coarser mesh of k-points changes the gradient by 12%.", "By Löwdin's projections, In1's p orbital along the axis of Vzz holds 0.79 electrons, and the two across it 0.78 each on average; In2's p orbital along the axis of Vzz holds 0.77 electrons, and the two across it 0.79 each on average; In3's p orbital along the axis of Vzz holds 0.81 electrons, and the two across it 0.79 each on average. These counts move charge from anions to cations, so they compare only between sites with like neighbours, and to about 0.03 electron. In our tests an imbalance of under 0.2 electron followed the gradient poorly.", "At Ca2, Vzz is under 0.005 in size, and is counted as zero.", "At Ca1 and Y, a coarser mesh of k-points may change the gradient by up to a quarter, or by 0.04 × 10²¹ V/m² where it is small."]}, "run_times": {"this_property": ["r²SCAN single point with electric field gradients, 2 runs (10 atoms): 10 s (676 k-points) and 16 s (1,350 k-points) on 16 vCPUs (AMD EPYC).", "r²SCAN single point (10 atoms, 324 k-points): 20 s on 4 vCPUs (AMD EPYC).", "Together these used 8.3 vCPU-minutes."]}}